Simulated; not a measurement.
{"property": "hyperfine couplings of a paramagnetic defect, as ESR and ENDOR would see them", "host": "α-Al₂O₃", "formula": "Al2O3", "defect": "Ga on a site of Al next to N on a site of O", "symbol": "Ga_Al–N_O", "charge": 0, "spin_S": "1/2", "method": "Every coupling is calculated by DFT, and not measured, in the plane-wave PAW program VASP 6.6.1 (a patched build), with the tensors as in Szász, Hornos, Marsman and Gali (Phys. Rev. B 88, 075202). Each is under its method's name: the screened hybrid HSE06; DD-PBE0, an unscreened hybrid with a share of 1/ε∞ = 0.322 of exact exchange (with ε∞ from r²SCAN in our DFT code); the meta-GGA r²SCAN; or the GGA PBEsol. With less exact exchange a trapped carrier tends to spread further. The cell has 190 sites, on r²SCAN's lattice from our DFT code, with the Γ point alone, a cutoff of 405 eV and the PAW files Al_GW, Ga_d_GW, N and O. The starting structure and the spin came from an earlier search over sites, shapes and spins, in r²SCAN and HSE06 in our DFT code. HSE06 relaxed it at that spin, aiming at forces under 0.05 eV/Å. Each method was then made self-consistent at that one structure and spin, from HSE06's orbitals. The contact term includes VASP's perturbative term for the core's polarisation at N and O, which VASP finds with a GGA's potential in every method. It leaves out the frozen core's polarisation at Al and Ga. The calculation is scalar-relativistic, with no spin–orbit coupling, and so has no g shift and no orbital term. It has no vibrations either. Nuclear spins, moments and abundances are from EasySpin's table, after Stone (IAEA INDC(NDS)-0658 and 0650).", "lab_check": "For nuclei other than transition-metal guests' own, the method passed its check against 73 measured couplings of 45 centres: HSE06's median error in a coupling's size was 7%, with 65 within 30%. DD-PBE0's was 7%, r²SCAN's 10% and PBEsol's 19%. HSE06's median error in 16 measured quadrupole couplings' sizes was 8%, and 58 of 71 centres had the point group of their source's model. Signs weren't checked, and many of the measured values were read from abstracts or from others' tables. Another 8 measured centres have no finished calculation.", "known_error": "In tests in HSE06 on a few centres, the largest coupling of the atom with the most spin changed by up to 7% in a cell twice as large (5 centres, in SiC, AlN, Si₃N₄ and HfO₂), by up to 3% with a higher cutoff and finer grids (9 centres), and by under 1% when relaxed further (10). In the first two of those tests, weaker couplings changed by up to 11% and 6%. All of those were at the Γ point. For five more centres in smaller cells of InGaZnO₄, In₂O₃ and ZnO, three of them at a mean-value point, the higher cutoff and finer grids changed none by over 4%. In narrower gaps the spin reaches further, and the errors are larger: for Se⁺ in Si, in PBEsol, 512 sites on a mesh changed the nearest Si's coupling by about 20%, and a weaker one by over a factor of two. Each PAW file was tested on a few small radicals or free ions, against all-electron X2C in PySCF in the same functional, with the coupling's operator by our own code. Each isotope below has VASP's error in a for the worst test with s-like spin, and for the worst with pure p or d spin, whose a comes from polarisation alone, where there was such a test. Those errors are percentages of the all-electron HSE06 value, and a positive one lies on the side away from zero. With p or d spin, much of r²SCAN's and PBEsol's difference from HSE06 in a is this error in the core's treatment, so b and the atoms' spins compare the functionals more fairly. The field gradients weren't tested in that way. Quadrupole couplings of B, Zn, Ga, Ge and In may be somewhat off. Searching 61 defects again, with three times the random moves, found a lower state at 7 of their 183 stable charges (4%).", "definitions": "Couplings are for H = S·A·I, with the state's whole spin S, and include the sign of the isotope's magnetic moment. The isotropic part a is the contact term. The axial part b is half of the dipolar principal value of largest size, so an axial tensor has a + 2b along its axis and a − b across it. At g = 2, 28.0 MHz splits a line by 1 mT. Vzz is the electric field gradient's principal value of largest size, and η is |Vxx − Vyy|/|Vzz|. In the methods other than HSE06, b and Vzz are from the principal values whose axes lie nearest to HSE06's. An atom's spin is the net spin, in electrons, of all the space that is nearer to it than to any other atom, so a vacancy's is shared among its neighbours. The parts by angular momentum are those within its PAW sphere, which misses much of a diffuse orbital and can take in some of a neighbour's. Places are in Å from the defect's middle. They and the axes are in the Cartesian frame of the primitive cell below. A small v is a vacancy.", "notes": ["The quadrupole coupling of Al may be somewhat too small, through its PAW file."], "structure_in_HSE06": {"in_words": "One Ga lies on a 6-fold site of Al, with 1 N at 1.89 Å and 5 O at 1.90 to 2.09 Å. One N lies on a 4-fold site of O, with 1 Ga at 1.89 Å and 3 Al at 1.89 to 2.03 Å. Those two atoms are 1.89 Å apart.", "atoms_as_element_x_y_z_spin": ["Ga 0.85 0.05 -0.41 0.00", "N -0.85 -0.05 0.41 0.81", "Al -1.56 1.46 1.29 0.00", "O 1.61 1.59 0.41 0.00", "O 1.79 -1.41 0.40 0.01", "Al -1.62 -1.35 1.73 0.01", "O 2.32 0.01 -1.80 0.00", "Al -1.53 -1.41 -0.94 0.01", "O 0.12 1.33 -1.82 0.01", "O 0.09 -1.27 -1.84 0.00", "O -3.04 -1.38 0.40 0.00", "O -0.83 -2.64 0.39 0.00"]}, "spin_on_all_atoms_by_element": {"HSE06": {"Al": 0.03, "Ga": 0.0, "N": 0.81, "O": 0.15}, "DD-PBE0": {"Al": 0.03, "Ga": 0.0, "N": 0.83, "O": 0.14}, "r²SCAN": {"Al": 0.03, "Ga": 0.0, "N": 0.8, "O": 0.18}, "PBEsol": {"Al": 0.03, "Ga": 0.0, "N": 0.73, "O": 0.23}}, "isotopes": {"¹⁴N": {"I": "1", "γ/2π_MHz/T": 3.078, "Q_barn": 0.02044, "natural_abundance_percent": 99.632, "tests_on_radicals": {"with s-like spin": {"all_electron_a_in_HSE06_MHz": 127, "VASP's_error_percent": {"HSE06": 2, "r²SCAN": 13, "PBEsol": 5}}, "with pure p spin": {"all_electron_a_in_HSE06_MHz": 26.2, "VASP's_error_percent": {"HSE06": 6, "r²SCAN": 67, "PBEsol": 22}}, "VASP's_error_in_b_in_HSE06_percent": 3}}, "⁶⁹Ga": {"I": "3/2", "γ/2π_MHz/T": 10.248, "Q_barn": 0.171, "natural_abundance_percent": 60.108, "tests_on_radicals": {"with s-like spin": {"all_electron_a_in_HSE06_MHz": 1783, "VASP's_error_percent": {"HSE06": -1, "r²SCAN": -3, "PBEsol": 0}}, "with pure p spin": {"all_electron_a_in_HSE06_MHz": -310, "VASP's_error_percent": {"HSE06": 22, "r²SCAN": 31, "PBEsol": 5}}, "VASP's_error_in_b_in_HSE06_percent": -2}}, "¹⁷O": {"I": "5/2", "γ/2π_MHz/T": -5.774, "Q_barn": -0.0256, "natural_abundance_percent": 0.038, "tests_on_radicals": {"with s-like spin": {"all_electron_a_in_HSE06_MHz": -275, "VASP's_error_percent": {"HSE06": 3, "r²SCAN": 15, "PBEsol": 6}}, "with pure p spin": {"all_electron_a_in_HSE06_MHz": -58.8, "VASP's_error_percent": {"HSE06": 5, "r²SCAN": 69, "PBEsol": 19}}, "VASP's_error_in_b_in_HSE06_percent": 2}}, "²⁷Al": {"I": "5/2", "γ/2π_MHz/T": 11.103, "Q_barn": 0.1466, "natural_abundance_percent": 100.0, "tests_on_radicals": {"with s-like spin": {"all_electron_a_in_HSE06_MHz": 640, "VASP's_error_percent": {"HSE06": -1, "r²SCAN": -5, "PBEsol": 0}}, "with pure p spin": {"all_electron_a_in_HSE06_MHz": -118, "VASP's_error_percent": {"HSE06": 4, "r²SCAN": 11, "PBEsol": -4}}, "VASP's_error_in_b_in_HSE06_percent": 0}}}, "about_the_shells": "No symmetry was imposed on the runs. The approximate point group has those of the crystal's operations that keep the nearby atoms within 0.07 Å (0.2 Å in a flexible network, if its bonds match), and the main spins and their couplings within 15%, in HSE06 or on a mesh if one was run. Spins and tensors are averaged over it, since the supercell and its k-point often have less symmetry than the defect. Where they split like nuclei by more than that, the group found is too low. A shell is the nuclei of one element that lie about as far from the defect's middle and whose principal values match within about 5% of the largest, by symmetry or by chance. Its values are their mean, and its place, neighbours and axis are those of one of them. Only the defect's own atoms, those with the most spin and the most strongly coupled are given, and none that lies nearly as close to the defect's image in the next cell. The values are for one frozen structure, whose spin can be gathered on fewer atoms than ESR finds. A real centre that hops or tunnels between like distortions shows their average, and one on another of the host's sites may differ.", "approximate_point_group": "C1", "shells": [{"nucleus": "¹⁴N", "count": 1, "role": "the defect's own and the one with the most spin in HSE06", "place_Å": "-0.85 -0.05 0.41", "neighbours": "1 Ga at 1.89 Å and 3 Al at 1.89 to 2.03 Å", "spin_on_each_atom": {"HSE06": 0.814, "DD-PBE0": 0.828, "r²SCAN": 0.797, "PBEsol": 0.731}, "spin_in_its_sphere_in_HSE06": {"s": 0.018, "p": 0.529}, "isotropic_a_MHz": {"HSE06": 20.9, "DD-PBE0": 22.1, "r²SCAN": 45.5, "PBEsol": 17.0}, "core's_part_of_a_in_HSE06_MHz": -37.7, "axial_b_MHz": {"HSE06": 38.4, "DD-PBE0": 38.9, "r²SCAN": 38.2, "PBEsol": 34.5}, "principal_values_in_HSE06_MHz": [97.8, -17.7, -17.3], "axis_of_b_in_HSE06": "0.57 -0.33 0.75", "quadrupole_coupling_eQVzz/h_MHz": {"HSE06": 5.88, "DD-PBE0": 5.98, "r²SCAN": 5.75, "PBEsol": 5.22}, "η_in_HSE06": 0.25}, {"nucleus": "⁶⁹Ga", "count": 1, "role": "the defect's own", "place_Å": "0.85 0.05 -0.41", "from_the_nearest_atom_with_the_most_spin_Å": 1.89, "neighbours": "1 N at 1.89 Å and 5 O at 1.90 to 2.09 Å", "spin_on_each_atom": {"HSE06": 0.003, "DD-PBE0": 0.003, "r²SCAN": 0.001, "PBEsol": 0.004}, "spin_in_its_sphere_in_HSE06": {"s": -0.005, "p": -0.004, "d": 0.007}, "isotropic_a_MHz": {"HSE06": -86.0, "DD-PBE0": -88.3, "r²SCAN": -93.5, "PBEsol": -80.8}, "axial_b_MHz": {"HSE06": 4.19, "DD-PBE0": 4.24, "r²SCAN": 3.98, "PBEsol": 3.88}, "principal_values_in_HSE06_MHz": [-90.5, -89.9, -77.6], "axis_of_b_in_HSE06": "-0.39 -0.23 0.89", "quadrupole_coupling_eQVzz/h_MHz": {"HSE06": -24.4, "DD-PBE0": -24.6, "r²SCAN": -24.2, "PBEsol": -24.1}, "η_in_HSE06": 0.62}, {"nucleus": "¹⁷O", "count": 1, "place_Å": "-2.44 0.02 -1.73", "from_the_nearest_atom_with_the_most_spin_Å": 2.66, "neighbours": "4 Al at 1.87 to 2.02 Å", "spin_on_each_atom": {"HSE06": 0.043, "DD-PBE0": 0.04, "r²SCAN": 0.047, "PBEsol": 0.057}, "spin_in_its_sphere_in_HSE06": {"s": 0.002, "p": 0.035}, "isotropic_a_MHz": {"HSE06": -15.5, "DD-PBE0": -16.4, "r²SCAN": -17.6, "PBEsol": -11.5}, "core's_part_of_a_in_HSE06_MHz": 5.81, "axial_b_MHz": {"HSE06": -7.47, "DD-PBE0": -7.06, "r²SCAN": -8.31, "PBEsol": -9.44}, "principal_values_in_HSE06_MHz": [-30.4, -8.02, -8.0], "axis_of_b_in_HSE06": "0.62 0.07 0.78", "quadrupole_coupling_eQVzz/h_MHz": {"HSE06": 2.41, "DD-PBE0": 2.41, "r²SCAN": 2.3, "PBEsol": 2.27}, "η_in_HSE06": 0.55}, {"nucleus": "¹⁷O", "count": 1, "place_Å": "0.07 -1.43 2.52", "from_the_nearest_atom_with_the_most_spin_Å": 2.69, "neighbours": "4 Al at 1.87 to 2.03 Å", "spin_on_each_atom": {"HSE06": 0.041, "DD-PBE0": 0.038, "r²SCAN": 0.045, "PBEsol": 0.054}, "spin_in_its_sphere_in_HSE06": {"s": 0.002, "p": 0.034}, "isotropic_a_MHz": {"HSE06": -14.4, "DD-PBE0": -15.3, "r²SCAN": -16.3, "PBEsol": -10.6}, "core's_part_of_a_in_HSE06_MHz": 5.55, "axial_b_MHz": {"HSE06": -7.14, "DD-PBE0": -6.76, "r²SCAN": -7.93, "PBEsol": -8.95}, "principal_values_in_HSE06_MHz": [-28.7, -7.24, -7.23], "axis_of_b_in_HSE06": "0.26 -0.57 0.78", "quadrupole_coupling_eQVzz/h_MHz": {"HSE06": 2.41, "DD-PBE0": 2.41, "r²SCAN": 2.29, "PBEsol": 2.26}, "η_in_HSE06": 0.53}, {"nucleus": "²⁷Al", "count": 1, "place_Å": "-1.56 1.46 1.29", "from_the_nearest_atom_with_the_most_spin_Å": 1.89, "neighbours": "5 O at 1.86 to 2.00 Å and 1 N at 1.89 Å", "spin_on_each_atom": {"HSE06": 0.002, "DD-PBE0": 0.001, "r²SCAN": -0.001, "PBEsol": 0.002}, "spin_in_its_sphere_in_HSE06": {"s": -0.002, "p": -0.003, "d": 0.002}, "isotropic_a_MHz": {"HSE06": -22.0, "DD-PBE0": -22.7, "r²SCAN": -23.7, "PBEsol": -19.9}, "axial_b_MHz": {"HSE06": 1.47, "DD-PBE0": 1.48, "r²SCAN": 1.23, "PBEsol": 1.31}, "principal_values_in_HSE06_MHz": [-23.5, -23.3, -19.0], "axis_of_b_in_HSE06": "-0.19 0.70 0.69", "quadrupole_coupling_eQVzz/h_MHz": {"HSE06": -6.12, "DD-PBE0": -6.13, "r²SCAN": -6.1, "PBEsol": -6.26}, "η_in_HSE06": 0.44}, {"nucleus": "²⁷Al", "count": 1, "place_Å": "-1.62 -1.35 1.73", "from_the_nearest_atom_with_the_most_spin_Å": 2.01, "neighbours": "5 O at 1.84 to 2.02 Å and 1 N at 2.01 Å", "spin_on_each_atom": {"HSE06": 0.013, "DD-PBE0": 0.013, "r²SCAN": 0.011, "PBEsol": 0.012}, "spin_in_its_sphere_in_HSE06": {"s": 0.001, "p": 0.004, "d": 0.004}, "isotropic_a_MHz": {"HSE06": 5.16, "DD-PBE0": 5.5, "r²SCAN": 3.72, "PBEsol": 6.27}, "axial_b_MHz": {"HSE06": 3.98, "DD-PBE0": 4.05, "r²SCAN": 3.66, "PBEsol": 3.56}, "principal_values_in_HSE06_MHz": [13.1, 1.22, 1.14], "axis_of_b_in_HSE06": "-0.44 -0.64 0.64", "quadrupole_coupling_eQVzz/h_MHz": {"HSE06": -3.57, "DD-PBE0": -3.53, "r²SCAN": -3.56, "PBEsol": -3.85}, "η_in_HSE06": 0.77}, {"nucleus": "²⁷Al", "count": 1, "place_Å": "-1.53 -1.41 -0.94", "from_the_nearest_atom_with_the_most_spin_Å": 2.03, "neighbours": "5 O at 1.84 to 2.02 Å and 1 N at 2.03 Å", "spin_on_each_atom": {"HSE06": 0.011, "DD-PBE0": 0.011, "r²SCAN": 0.009, "PBEsol": 0.011}, "spin_in_its_sphere_in_HSE06": {"p": 0.003, "d": 0.003}, "isotropic_a_MHz": {"HSE06": 2.81, "DD-PBE0": 3.0, "r²SCAN": 1.49, "PBEsol": 3.96}, "axial_b_MHz": {"HSE06": 3.6, "DD-PBE0": 3.65, "r²SCAN": 3.33, "PBEsol": 3.27}, "principal_values_in_HSE06_MHz": [10.0, -0.83, -0.76], "axis_of_b_in_HSE06": "0.31 0.70 0.65", "quadrupole_coupling_eQVzz/h_MHz": {"HSE06": -2.79, "DD-PBE0": -2.76, "r²SCAN": -2.77, "PBEsol": -3.02}, "η_in_HSE06": 0.79}, {"nucleus": "¹⁷O", "count": 1, "place_Å": "-3.21 1.52 0.41", "from_the_nearest_atom_with_the_most_spin_Å": 2.83, "neighbours": "4 Al at 1.86 to 1.97 Å", "spin_on_each_atom": {"HSE06": 0.013, "DD-PBE0": 0.012, "r²SCAN": 0.014, "PBEsol": 0.017}, "spin_in_its_sphere_in_HSE06": {"s": 0.001, "p": 0.011}, "isotropic_a_MHz": {"HSE06": -3.45, "DD-PBE0": -3.72, "r²SCAN": -4.02, "PBEsol": -2.17}, "core's_part_of_a_in_HSE06_MHz": 1.8, "axial_b_MHz": {"HSE06": -2.56, "DD-PBE0": -2.43, "r²SCAN": -2.89, "PBEsol": -3.13}, "principal_values_in_HSE06_MHz": [-8.57, -0.91, -0.89], "axis_of_b_in_HSE06": "0.88 -0.46 -0.07", "quadrupole_coupling_eQVzz/h_MHz": {"HSE06": 2.36, "DD-PBE0": 2.36, "r²SCAN": 2.26, "PBEsol": 2.23}, "η_in_HSE06": 0.55}], "agreement_between_methods": {"about": "Each is against HSE06. The overlap is 1 − Σ|s − s′|/Σ(|s| + |s′|) over all atoms, and is 1 where their spins are the same. The counts and the mean are over the shells above that have a principal value of 5 MHz or more in HSE06, and the mean is of the changes' sizes, in the principal value whose axis lies nearest to that of HSE06's largest.", "DD-PBE0": {"overlap_of_the_atoms'_spins": 0.99, "shells_with_the_same_sign_of_a": "8 of 8", "same_strongest_shell": true, "mean_change_in_the_largest_principal_value_percent": 2}, "r²SCAN": {"overlap_of_the_atoms'_spins": 0.98, "shells_with_the_same_sign_of_a": "8 of 8", "same_strongest_shell": true, "mean_change_in_the_largest_principal_value_percent": 14}, "PBEsol": {"overlap_of_the_atoms'_spins": 0.92, "shells_with_the_same_sign_of_a": "8 of 8", "same_strongest_shell": true, "mean_change_in_the_largest_principal_value_percent": 4}}, "host_crystal": {"space_group": "R-3c", "primitive_cell_Å": ["-4.7596 0.0000 0.0000", "2.3798 -4.1219 0.0000", "-2.3798 1.3740 4.3321"], "supercell_matrix": [[-2, -3, -1], [0, 2, -1], [3, 0, -1]], "nearest_image_Å": 12.7}, "run_times": ["a rough start in PBEsol or PBEsol+U, an HSE06 relaxation, and the couplings in HSE06 and then in the three other methods, in VASP (190 atoms): 5,840 s on 16 vCPUs (AMD EPYC)."]}